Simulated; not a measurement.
{"material": "amorphous SiO₂/largely crystalline HfO₂ with an oxide layer of 50% Eu and 50% Nb", "family": "dipole layers between amorphous silica and largely crystalline hafnia", "design": {"dopant": "Eu", "codopant": "Nb", "share": 50}, "added_cations_1e14_per_cm2": {"Eu": 3.63, "Nb": 3.63}, "method": "Learned potentials made this structure. NEP89 quenched the two films, and PET-MAD relaxed them, and then, with every mass set to 25 u, melted the middle of the stack at 5000 K, held it at 3200 K for 4.5 ps, cooled it to 1400 K in 9 ps and then to 100 K, and relaxed it. r²SCAN in VASP at 420 eV (PAW, Γ point, dipole correction) then relaxed it for up to 12 steps, towards 0.12 eV/Å. Atoms tagged 0 stayed where the potentials put them, and those tagged 2 moved as one body. A threshold shift is the vacuum step of a blank, which is the same stack with a layer of HfO₂, less this stack's. The learned potential is poor for open 4f shells, so it melted Y in place of Eu, and only the DFT relaxation tells the two apart. There Eu is trivalent, with its 4f electrons held in the core, so their levels are left out of the gap. Our DFT code has no PAW file of Eu, Gd or Yb with 4f in the core, so VASP calculated these cells. The undoped ones are our DFT code's.", "check_against_measurements": "This method missed its check: for six elements, differences between mean shifts were 0.32 V off, where 0.25 was allowed and predicting no change gives 0.44. That supports a large change's direction, and not its size. The other quantities are unchecked. No measured shift was compared for Eu. No measured shift was compared for Nb.", "limits": "There is no silicon channel, gate metal or fixed charge, and the layer was put at the interface by hand. The potentials have no explicit long-range electrostatics. PET-MAD's energies favour large dipoles more than r²SCAN's do, so it probably exaggerates differences between layers. The slab's free faces can set its gap. The melt's height is fixed by an assumed volume for each oxide, which the added thickness mostly repeats.", "note": "This is one small glass. Its step scatters from glass to glass by 0.6 to 1.2 V, depending on the layer, so only the mean of many is a prediction. A state's shares are of its weight inside VASP's PAW spheres, and another division would give other shares.", "zero_of_the_shifts": "The blank only adds HfO₂ to HfO₂, which should shift nothing, yet its vacuum step lies 0.26 ± 0.05 V from that of the stack with no layer, for an unknown cause. So the zero of these shifts is unsure by about that much, and those from the blank were mostly more negative than the measured ones. This layer's mean shift is negative from the blank and positive from the stack with no layer, so the calculation doesn't show which way it moves a threshold.", "threshold_shift_of_all_cells_V": {"mean": -0.213, "standard_error": 0.067, "cells": 127, "mean_from_the_stack_with_no_layer": 0.052}, "r2SCAN": {"vacuum_step_hafnia_less_silica_eV": -0.416, "slab_gap_eV": 3.029, "highest_filled_state_shares": {"O": 0.89, "Si": 0.0, "Hf": 0.08, "Nb": 0.01, "Eu": 0.02}, "lowest_empty_state_shares": {"O": 0.13, "Si": 0.0, "Hf": 0.11, "Nb": 0.74, "Eu": 0.02}, "threshold_shift_V": -0.552, "largest_force_left_eV_per_angstrom": 0.147, "dopants": {"Eu": {"effective_coordination_number": 5.65, "oxygen_bond_angstrom": 2.323, "share_of_its_oxygens_on_Si": 0.23, "share_of_its_oxygens_on_Hf": 0.64}, "Nb": {"effective_coordination_number": 4.58, "oxygen_bond_angstrom": 1.943, "share_of_its_oxygens_on_Si": 0.1, "share_of_its_oxygens_on_Hf": 0.75}}, "Si_O_Si_bridges": 45, "oxygens_on_one_Si": 6, "O_O_bonds": 0}, "structure_from_the_learned_potentials": {"cell_angstrom": [10.5, 10.5, 30.0], "elements": "O O O Si O O Si O O Si Si Si O O Si Si O Si O Si O Si Si Si O O Si O Si O O O Si Si O O Si O O Si O O Si O O O O O O O O O O Si O Si Si O O Si O O O O O O O O Si O O O O Hf Hf O O O O O O O O Hf Hf O O Hf O O O Hf O O O O Hf Hf O O O O Hf O Hf O O O Hf O Hf Hf O O O O O Hf Hf Hf O O O Hf Hf O O Hf O Hf O O O Hf O Hf O O O O Hf O Hf O O Nb O Eu Nb Eu O O Eu O O O O O O O Nb O O O O O Eu Nb", "tags": "011011110011110001000010000011011101011110111101000011001110011110001010212112212221211212111111112222111222212212111221122122111222221121122211111111111111111111111111", "positions_angstrom": [[9.99, 1.163, 5.55], [4.699, 2.534, 10.688], [4.59, 10.218, 10.495], [6.334, 0.602, 7.34], [10.461, 8.445, 9.464], [8.205, 5.262, 12.607], [9.435, 5.028, 13.663], [0.352, 9.479, 11.754], [8.33, 4.993, 8.042], [7.31, 4.896, 9.306], [10.378, 1.775, 9.472], [4.111, 8.738, 9.964], [8.399, 9.655, 10.76], [0.294, 2.887, 10.569], [10.016, 8.405, 7.93], [2.273, 7.023, 7.16], [2.165, 5.665, 6.262], [7.938, 6.548, 11.667], [5.89, 4.426, 8.626], [10.462, 2.546, 6.339], [2.137, 4.033, 8.331], [7.879, 7.685, 6.116], [5.049, 6.734, 12.269], [8.198, 4.75, 6.425], [9.816, 9.944, 7.429], [5.176, 10.099, 6.788], [4.969, 8.501, 7.01], [7.59, 0.715, 6.321], [5.227, 4.057, 10.802], [7.573, 6.284, 10.104], [8.616, 7.689, 7.554], [5.182, 5.051, 12.199], [1.086, 3.813, 11.633], [9.27, 9.083, 12.025], [2.608, 6.528, 8.685], [6.888, 3.956, 10.61], [9.007, 10.452, 6.104], [1.582, 5.083, 10.734], [4.046, 4.881, 10.064], [7.684, 0.434, 10.132], [2.017, 1.072, 14.053], [3.49, 7.952, 6.565], [5.024, 1.065, 11.318], [9.227, 7.466, 11.789], [8.801, 1.544, 9.782], [3.68, 3.192, 14.552], [8.546, 9.016, 5.353], [2.34, 3.008, 12.267], [6.987, 0.029, 8.704], [0.841, 7.789, 7.209], [8.214, 6.169, 5.582], [1.482, 3.083, 5.978], [4.372, 7.552, 11.057], [3.069, 2.127, 13.451], [6.249, 7.796, 6.272], [5.566, 3.624, 7.227], [2.582, 5.118, 9.472], [6.621, 7.31, 12.328], [0.833, 0.483, 9.676], [2.477, 4.132, 6.746], [10.492, 2.224, 7.921], [8.916, 4.006, 14.779], [6.647, 0.966, 11.277], [2.487, 8.962, 9.936], [2.563, 1.5, 16.588], [5.664, 2.043, 7.54], [4.088, 3.887, 6.599], [4.992, 8.235, 8.598], [0.966, 9.47, 10.239], [6.736, 4.058, 6.178], [0.171, 4.401, 12.823], [9.41, 3.754, 5.995], [3.643, 0.333, 22.634], [9.66, 0.783, 20.65], [2.231, 5.59, 23.118], [5.079, 1.512, 20.56], [2.389, 9.076, 20.972], [8.852, 2.092, 24.598], [8.853, 9.087, 24.599], [2.203, 5.554, 21.055], [1.116, 0.341, 22.833], [6.367, 3.842, 22.834], [0.794, 9.091, 24.645], [8.421, 3.86, 20.242], [10.147, 0.34, 24.226], [8.632, 3.528, 18.182], [5.89, 10.158, 15.771], [2.232, 9.09, 23.119], [6.756, 9.052, 18.28], [8.852, 5.592, 24.601], [0.577, 9.062, 14.552], [1.18, 4.134, 20.234], [10.192, 2.696, 20.487], [4.584, 2.644, 17.204], [2.187, 3.899, 18.484], [6.266, 6.99, 15.695], [4.393, 0.458, 16.992], [6.523, 0.055, 20.022], [8.895, 7.335, 22.641], [3.602, 9.088, 24.592], [8.895, 0.336, 22.642], [0.793, 2.091, 24.646], [9.461, 3.014, 16.377], [4.95, 9.427, 20.451], [3.028, 7.366, 16.858], [6.368, 0.343, 22.833], [3.642, 3.837, 22.635], [1.114, 3.84, 22.83], [4.895, 7.34, 24.22], [4.814, 7.162, 18.038], [7.483, 9.091, 23.126], [2.23, 2.091, 23.118], [7.658, 8.996, 20.993], [6.041, 2.09, 24.647], [4.725, 5.359, 20.357], [7.777, 1.916, 21.023], [3.09, 9.302, 16.184], [4.894, 0.339, 24.219], [10.147, 3.84, 24.224], [1.314, 0.133, 15.681], [2.656, 2.467, 20.883], [1.117, 7.34, 22.832], [6.368, 7.342, 22.835], [4.618, 3.544, 20.802], [4.895, 3.84, 24.219], [6.042, 5.59, 24.647], [8.406, 8.446, 16.119], [8.706, 7.209, 20.465], [8.591, 0.34, 19.107], [7.482, 2.091, 23.125], [3.6, 2.088, 24.589], [3.602, 5.592, 24.59], [0.795, 5.589, 24.645], [10.147, 7.339, 24.224], [1.007, 0.459, 19.908], [1.172, 9.154, 19.051], [3.644, 7.336, 22.634], [10.001, 5.284, 20.12], [2.36, 7.545, 18.679], [8.892, 3.839, 22.642], [7.482, 5.591, 23.127], [6.042, 9.092, 24.646], [3.342, 0.379, 20.489], [7.575, 2.122, 16.341], [8.503, 9.422, 13.387], [6.614, 7.367, 17.55], [4.302, 1.196, 12.77], [3.897, 7.347, 20.349], [2.66, 3.513, 16.709], [7.984, 0.019, 17.003], [9.74, 6.452, 14.406], [7.894, 6.612, 18.66], [5.079, 5.073, 14.872], [1.133, 6.872, 16.345], [0.407, 9.309, 17.171], [3.431, 5.324, 16.267], [6.292, 4.587, 16.659], [3.32, 10.376, 18.572], [4.519, 6.991, 13.745], [10.064, 1.134, 16.14], [10.242, 7.866, 15.61], [6.11, 0.95, 18.17], [6.398, 3.566, 19.487], [0.936, 3.631, 16.107], [10.183, 8.412, 20.005], [7.608, 5.544, 21.081], [6.706, 8.687, 14.399], [6.468, 3.061, 17.642]]}, "structure_after_r2SCAN": {"cell_angstrom": [10.5, 10.5, 30.0], "elements": "O O O Si O O Si O O Si Si Si O O Si Si O Si O Si O Si Si Si O O Si O Si O O O Si Si O O Si O O Si O O Si O O O O O O O O O O Si O Si Si O O Si O O O O O O O O Si O O O O Hf Hf O O O O O O O O Hf Hf O O Hf O O O Hf O O O O Hf Hf O O O O Hf O Hf O O O Hf O Hf Hf O O O O O Hf Hf Hf O O O Hf Hf O O Hf O Hf O O O Hf O Hf O O O O Hf O Hf O O Nb O Eu Nb Eu O O Eu O O O O O O O Nb O O O O O Eu Nb", "tags": "011011110011110001000010000011011101011110111101000011001110011110001010212112212221211212111111112222111222212212111221122122111222221121122211111111111111111111111111", "positions_angstrom": [[9.99, 1.163, 5.55], [4.736, 2.464, 10.612], [4.661, 10.168, 10.462], [6.334, 0.602, 7.34], [10.487, 8.412, 9.456], [8.317, 5.166, 12.613], [9.555, 4.855, 13.66], [0.381, 9.491, 11.714], [8.33, 4.993, 8.042], [7.31, 4.896, 9.306], [10.466, 1.702, 9.45], [4.156, 8.685, 9.992], [8.399, 9.553, 10.742], [0.456, 2.769, 10.544], [10.016, 8.405, 7.93], [2.273, 7.023, 7.16], [2.165, 5.665, 6.262], [8.045, 6.463, 11.684], [5.89, 4.426, 8.626], [10.462, 2.546, 6.339], [2.137, 4.033, 8.331], [7.879, 7.685, 6.116], [5.102, 6.638, 12.283], [8.198, 4.75, 6.425], [9.816, 9.944, 7.429], [5.176, 10.099, 6.788], [4.969, 8.501, 7.01], [7.59, 0.715, 6.321], [5.233, 3.995, 10.759], [7.688, 6.237, 10.112], [8.616, 7.689, 7.554], [5.207, 4.963, 12.162], [1.21, 3.697, 11.626], [9.323, 9.046, 12.012], [2.608, 6.528, 8.685], [6.906, 3.922, 10.581], [9.007, 10.452, 6.104], [1.625, 5.026, 10.76], [4.057, 4.84, 10.032], [7.747, 0.371, 10.117], [2.148, 0.92, 13.99], [3.49, 7.952, 6.565], [5.105, 1.014, 11.268], [9.304, 7.42, 11.827], [8.904, 1.444, 9.797], [3.866, 2.988, 14.541], [8.546, 9.016, 5.353], [2.486, 2.93, 12.262], [6.987, 0.029, 8.704], [0.841, 7.789, 7.209], [8.214, 6.169, 5.582], [1.482, 3.083, 5.978], [4.443, 7.502, 11.084], [3.194, 1.997, 13.426], [6.249, 7.796, 6.272], [5.566, 3.624, 7.227], [2.589, 5.111, 9.474], [6.688, 7.18, 12.279], [0.929, 0.407, 9.572], [2.477, 4.132, 6.746], [10.492, 2.224, 7.921], [9.047, 3.834, 14.778], [6.723, 0.949, 11.239], [2.535, 8.894, 9.992], [2.866, 1.23, 16.52], [5.664, 2.043, 7.54], [4.088, 3.887, 6.599], [4.992, 8.235, 8.598], [1.017, 9.425, 10.22], [6.736, 4.058, 6.178], [0.248, 4.194, 12.801], [9.41, 3.754, 5.995], [4.031, -0.088, 22.555], [10.026, 0.402, 20.606], [2.618, 5.169, 23.04], [5.448, 1.089, 20.471], [2.741, 8.666, 20.884], [9.239, 1.67, 24.519], [9.241, 8.666, 24.521], [2.55, 5.174, 21.008], [1.503, -0.081, 22.754], [6.754, 3.42, 22.755], [1.181, 8.67, 24.566], [8.823, 3.461, 20.2], [10.535, -0.082, 24.147], [9.04, 3.196, 18.127], [6.113, 9.928, 15.766], [2.619, 8.669, 23.04], [7.152, 8.74, 18.254], [9.24, 5.17, 24.522], [0.781, 8.887, 14.464], [1.546, 3.739, 20.203], [10.574, 2.298, 20.431], [4.9, 2.381, 17.158], [2.436, 3.566, 18.414], [6.602, 6.667, 15.521], [4.678, 0.224, 16.971], [6.888, -0.35, 19.932], [9.282, 6.913, 22.562], [3.989, 8.666, 24.513], [9.283, -0.086, 22.564], [1.18, 1.67, 24.568], [9.762, 2.781, 16.296], [5.313, 9.033, 20.342], [3.42, 7.13, 16.7], [6.755, -0.079, 22.754], [4.029, 3.416, 22.557], [1.502, 3.419, 22.752], [5.282, 6.919, 24.142], [5.192, 6.938, 17.835], [7.871, 8.67, 23.047], [2.617, 1.67, 23.039], [8.044, 8.592, 20.925], [6.428, 1.669, 24.568], [4.936, 4.791, 20.037], [8.164, 1.507, 20.979], [3.366, 9.083, 16.074], [5.282, -0.082, 24.14], [10.535, 3.418, 24.146], [1.617, -0.11, 15.62], [3.044, 2.039, 20.826], [1.504, 6.918, 22.754], [6.756, 6.92, 22.756], [5.042, 3.086, 20.773], [5.282, 3.418, 24.141], [6.429, 5.168, 24.569], [8.652, 8.071, 16.127], [9.072, 6.799, 20.403], [8.964, -0.03, 19.068], [7.869, 1.67, 23.046], [3.988, 1.667, 24.51], [3.989, 5.17, 24.511], [1.182, 5.168, 24.566], [10.535, 6.918, 24.146], [1.344, 0.046, 19.864], [1.517, 8.779, 18.976], [4.032, 6.914, 22.555], [10.368, 4.882, 20.088], [2.735, 7.241, 18.508], [9.28, 3.417, 22.564], [7.87, 5.17, 23.048], [6.429, 8.671, 24.568], [3.714, -0.041, 20.432], [7.897, 1.873, 16.253], [8.613, 9.419, 13.387], [7.058, 7.074, 17.413], [4.426, 1.112, 12.726], [4.26, 6.894, 20.207], [2.943, 3.282, 16.616], [8.394, -0.259, 16.936], [9.97, 6.253, 14.355], [8.246, 6.25, 18.6], [5.474, 4.82, 14.828], [1.516, 6.633, 16.195], [0.685, 9.048, 17.11], [3.77, 5.08, 16.208], [6.624, 4.37, 16.717], [3.64, 10.04, 18.506], [4.654, 6.884, 13.787], [10.399, 0.914, 16.109], [10.565, 7.634, 15.581], [6.452, 0.643, 18.114], [6.837, 3.149, 19.506], [1.202, 3.422, 15.983], [10.567, 7.921, 19.869], [7.969, 5.138, 21.014], [6.819, 8.501, 14.326], [6.805, 2.76, 17.617]]}, "run_times": ["melt and quench of 2 cells with the learned potential PET-MAD, 64 runs (168 atoms): 2,501 to 6,194 s each on 4 vCPUs (AMD EPYC, Intel Xeon).", "r²SCAN relaxation in VASP, 128 runs (168 atoms): 1,434 to 18,487 s each on 16 vCPUs (AMD EPYC, Intel Xeon).", "HSE06 single point in VASP, 4 runs (168 atoms): 1,682 to 2,807 s each on 16 vCPUs (AMD EPYC, Intel Xeon)."]}